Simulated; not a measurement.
{"formula": "BaCa4Zn2", "space_group": "Cmmm", "property": "Bader charges", "method": {"name": "r²SCAN, with Bader's analysis of the density", "program": "our DFT code", "known_error": "In our tests on over 100 crystals, our DFT code's and VASP's mean charges of an element differed by 0.01 e in the median, and by about 0.3 e at most, in perchlorates, where our DFT code's match a calculation with all the electrons."}, "notes": ["Sites are numbered by element in the order of the structure's list, and are given only where an element's atoms differ by 0.05 e or more.", "A Bader charge is not an oxidation state: in a salt it's usually smaller, and in an alloy it also counts how the atoms share the space.", "Our own script averages the atoms' charges, and gives any maximum of the density on a bond between two like atoms of a non-metal or metalloid to those atoms.", "Electrons between the atoms, as in an electride, count as an atom's unless the density has a maximum there."], "structure": {"cell": {"a": 5.281, "b": 17.987, "c": 5.281}, "sites": [["Ba", "2a", 0, 0, 0], ["Ca", "4i", 0, 0.3314, 0], ["Ca", "4j", 0, 0.1676, 0.5], ["Zn", "4j", 0, 0.4324, 0.5]], "relaxed_in": "r²SCAN", "starting_structure": "a calculated one from the Alexandria database"}, "values": {"mean_charges_e": {"Ba": 1.03, "Ca": 0.69, "Zn": -1.74}, "charges_of_unlike_sites_e": {"Ca1": 0.96, "Ca2": 0.41}, "mean_basin_volumes_Å3": {"Ba": 35.9, "Ca": 28.6, "Zn": 47.7}, "electrons_outside_the_atoms_per_formula_unit": 0.31}, "ground_state": {"method": "r²SCAN", "program": "our DFT code", "energy_above_hull_meV_per_atom": 81, "magnetic_order": "none"}, "notes_on_the_results": {"notes": ["The density has maxima away from the nuclei, whose 0.31 electrons per formula unit belong to no atom.", "The basins leave out 2% of the cell, where the density is under 0.001 electrons per bohr³ or belongs to no atom."]}, "run_times": {"this_property": ["Our DFT code, r²SCAN single point with Bader charges (7 atoms, 400 k-points): 41 s on 4 vCPUs (Intel Xeon)."]}}